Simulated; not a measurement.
{"material": "amorphous Nb₀.₈Ho₀.₂O₂.₃ on GaN", "family": "amorphous insulators on GaN and silicon carbide", "design": {"channel": "GaN", "host": "Nb", "guest": "Ho", "share": 0.2, "nitrogen": 0}, "what": "one cell of amorphous Nb₀.₈Ho₀.₂O₂.₃", "formula": "Ho6Nb24O69", "method": "Quenched from the melt with the learned potential PET-MAD, which also gave the vibrations, and relaxed with its cell in r²SCAN (our DFT code). The gap with vibrations is from one snapshot, so its difference from the gap at rest is noisy. A gap is at Γ. It passes over one filled level for every 20 anions, and up to as many empty ones that are spread over fewer than ten atoms. The number of empty levels that are passed over is 1 in r²SCAN, 1 in HSE06, and in dielectric-dependent PBE0 1 at rest and 3 in the snapshot. So those four gaps may not all end on the same level. With 1 empty level passed over in each, and the same filled ones, the gaps would be 3.50, 4.54, 5.44 and 5.07 eV. Our DFT code is version 0.2.0, and VASP is version 6.6.1, in our patched build r10. PET-MAD gives forces in two ways, as the gradient of its energy and by a quicker direct prediction, which needn't agree with it. This cell was quenched with the gradient, and the glasses in the method's own check against measurements with the direct forces. The optical permittivity is from r²SCAN in VASP.", "check_against_measurements": {"summary": "Barriers for holes were compared with 18 photoemission values from three groups, mostly of simple oxides on GaN. A change of insulator within one group's values was 0.63 eV off, against 1.03 eV for predicting no change, but among the metal oxides alone it was hardly better than predicting no change. Barriers for electrons failed the same check (1.6 eV off, no better than no change), and oxynitrides, the interface's own dipole and the other properties are unchecked.", "properties": {"barrier for holes": {"bar": "missed, with an error in a change of 0.63 eV, where 0.5 was allowed and predicting no change gives 1.03", "least_change_taken_as_resolved": "0.65 eV"}}, "failed": {"barrier for electrons": "an error in a change of 1.63 eV, against a bar of 0.50 and 1.60 for predicting no change"}}, "known_limit": "Against 12 measured cases on GaN and SiC, ten of this method's conduction edges were within about 0.8 eV, as often high as low. MgO's was about 3 eV too low, and that of an oxide of Al and Ti 1.5 eV too high. So a change in the barrier for electrons between insulators was no better than predicting none. Where our DFT code holds a lanthanide's 4f shell in the core, it uses pslibrary's PAW files with an added f projector. That projector was set by agreement with VASP, so a repeat in VASP isn't wholly independent.", "caveats": ["The learned potential treated Ho as Y. DFT has Ho with its 4f shell in the core, so the edges leave out any 4f levels.", "By our own rule, a cell is partly crystallised if its cations' strongest Bragg peak is over half a perfect crystal's. Glassy ones have 0.15 to 0.4 of it, and some lie between.", "The hybrid's gaps of these glasses can miss those of real films by about 2 eV either way. Silica's is 9.9 eV against a measured 8.9 (Afanas'ev and Stesmans, 2000), and MgO's barriers on GaN are 2.3 eV for holes and 0.1 for electrons, against a measured 1.2 and 2.8 (Supardan and colleagues, 2019)."], "quench_ps": 14.1, "partly_crystallised": false, "density_g_cm3": 4.503, "optical_permittivity_zz": 3.783, "gap_ev": {"r2scan": 3.496, "hse06": 4.541, "dielectric_dependent_pbe0": 5.439, "dielectric_dependent_pbe0_with_vibrations": 5.315}, "cations": {"Ho": {"anions_around": 6.833, "median_bond_angstrom": 2.299}, "Nb": {"anions_around": 5.042, "median_bond_angstrom": 1.919}}, "largest_force_left_ev_angstrom": 0.054, "structure_from_learned_potential": {"lattice_angstrom": [[11.775, 0.0, 0.0], [0.0, 11.775, 0.0], [0.0, 0.0, 11.775]], "sites_fractional": [["O", 0.1108, 0.9706, 0.1791], ["Nb", 0.5111, 0.085, 0.7466], ["O", 0.2262, 0.9364, 0.3864], ["O", 0.6863, 0.7661, 0.1606], ["Nb", 0.8135, 0.8546, 0.1636], ["O", 0.7911, 0.4317, 0.9115], ["O", 0.3047, 0.3378, 0.5712], ["Nb", 0.5341, 0.49, 0.8017], ["O", 0.375, 0.6182, 0.3522], ["O", 0.9613, 0.5743, 0.4992], ["Nb", 0.3317, 0.7395, 0.0143], ["O", 0.4691, 0.8285, 0.3362], ["O", 0.8944, 0.6213, 0.0435], ["O", 0.04, 0.2048, 0.8365], ["O", 0.211, 0.4226, 0.0648], ["Nb", 0.9291, 0.5699, 0.1976], ["Nb", 0.9074, 0.5302, 0.9138], ["Nb", 0.3245, 0.7618, 0.3826], ["O", 0.4011, 0.1885, 0.7254], ["Nb", 0.1435, 0.3234, 0.9762], ["O", 0.3887, 0.4861, 0.7371], ["O", 0.7843, 0.1161, 0.4748], ["O", 0.2402, 0.7596, 0.241], ["Ho", 0.0816, 0.8326, 0.3027], ["O", 0.5298, 0.277, 0.5375], ["O", 0.6537, 0.2489, 0.3247], ["O", 0.6146, 0.8474, 0.56], ["O", 0.6321, 0.0657, 0.1583], ["O", 0.5934, 0.6378, 0.8242], ["O", 0.3838, 0.1929, 0.3769], ["O", 0.2349, 0.3387, 0.8405], ["O", 0.1604, 0.7201, 0.4475], ["Ho", 0.2563, 0.5612, 0.1956], ["O", 0.5448, 0.8734, 0.9993], ["O", 0.037, 0.4384, 0.9172], ["O", 0.0133, 0.7558, 0.6451], ["O", 0.0282, 0.1478, 0.5427], ["O", 0.7103, 0.8212, 0.8043], ["O", 0.846, 0.9365, 0.0382], ["O", 0.2317, 0.1953, 0.0866], ["Nb", 0.7754, 0.5885, 0.4777], ["Nb", 0.5593, 0.7992, 0.8529], ["Ho", 0.6809, 0.2827, 0.8857], ["O", 0.3858, 0.0489, 0.1358], ["O", 0.8426, 0.1686, 0.2209], ["O", 0.2538, 0.1016, 0.5526], ["Nb", 0.3948, 0.207, 0.5374], ["O", 0.4815, 0.0524, 0.5809], ["Nb", 0.5916, 0.3339, 0.2034], ["Nb", 0.2064, 0.0234, 0.0725], ["O", 0.5361, 0.4056, 0.9287], ["O", 0.6447, 0.6491, 0.4201], ["O", 0.8418, 0.8898, 0.5939], ["O", 0.2929, 0.8957, 0.0189], ["O", 0.8315, 0.5897, 0.3151], ["O", 0.9364, 0.7618, 0.209], ["O", 0.5312, 0.1102, 0.9251], ["Nb", 0.08, 0.6456, 0.5648], ["Ho", 0.7061, 0.2852, 0.5806], ["O", 0.7447, 0.4398, 0.5001], ["O", 0.1809, 0.5573, 0.6586], ["O", 0.3735, 0.8231, 0.5291], ["Ho", 0.5587, 0.6681, 0.2604], ["O", 0.1716, 0.1653, 0.3179], ["O", 0.4511, 0.274, 0.1649], ["O", 0.9102, 0.0739, 0.7008], ["O", 0.272, 0.3831, 0.2753], ["Nb", 0.2437, 0.4136, 0.697], ["O", 0.9313, 0.8714, 0.8192], ["O", 0.5879, 0.0209, 0.3808], ["O", 0.8544, 0.299, 0.6969], ["O", 0.4059, 0.7275, 0.8748], ["O", 0.1153, 0.029, 0.9514], ["O", 0.7823, 0.6682, 0.6129], ["Nb", 0.8663, 0.2605, 0.1007], ["O", 0.8987, 0.6329, 0.7978], ["Nb", 0.1541, 0.0659, 0.4402], ["O", 0.894, 0.4177, 0.1557], ["Nb", 0.853, 0.78, 0.7243], ["O", 0.5796, 0.4827, 0.2313], ["O", 0.2096, 0.6516, 0.0248], ["O", 0.4957, 0.9203, 0.7717], ["O", 0.0946, 0.3525, 0.657], ["O", 0.011, 0.9632, 0.4386], ["Nb", 0.5187, 0.0247, 0.0605], ["Nb", 0.7095, 0.0892, 0.318], ["Nb", 0.9001, 0.0255, 0.5466], ["Nb", 0.9944, 0.2338, 0.6915], ["O", 0.6488, 0.1575, 0.7324], ["Ho", 0.9382, 0.0382, 0.8972], ["O", 0.4192, 0.6621, 0.1217], ["O", 0.7988, 0.9545, 0.2906], ["O", 0.6328, 0.3951, 0.7256], ["O", 0.693, 0.3081, 0.0851], ["O", 0.0199, 0.2497, 0.0635], ["Nb", 0.5057, 0.9099, 0.4889], ["O", 0.0756, 0.5739, 0.2438], ["Nb", 0.3027, 0.2416, 0.2403], ["O", 0.8233, 0.1816, 0.9637]]}, "structure_after_r2scan": {"lattice_angstrom": [[12.094, -0.035, 0.124], [-0.035, 11.575, -0.143], [0.124, -0.143, 11.392]], "sites_fractional": [["O", 0.1035, 0.9638, 0.1767], ["Nb", 0.5107, 0.094, 0.7522], ["O", 0.2267, 0.9272, 0.3817], ["O", 0.6892, 0.7606, 0.1501], ["Nb", 0.8135, 0.8526, 0.1613], ["O", 0.7783, 0.4377, 0.9086], ["O", 0.3148, 0.3486, 0.5728], ["Nb", 0.5332, 0.4965, 0.812], ["O", 0.362, 0.6106, 0.3532], ["O", 0.9592, 0.5759, 0.4973], ["Nb", 0.3334, 0.7375, 0.0224], ["O", 0.4704, 0.8199, 0.3375], ["O", 0.9024, 0.6187, 0.0367], ["O", 0.047, 0.2068, 0.8276], ["O", 0.1587, 0.4177, 0.0802], ["Nb", 0.9403, 0.5714, 0.1917], ["Nb", 0.9022, 0.5228, 0.9014], ["Nb", 0.3223, 0.7598, 0.3797], ["O", 0.4018, 0.1979, 0.7342], ["Nb", 0.1301, 0.3091, 0.9742], ["O", 0.3904, 0.4948, 0.7468], ["O", 0.79, 0.1202, 0.4804], ["O", 0.2516, 0.7582, 0.2239], ["Ho", 0.0876, 0.8162, 0.2922], ["O", 0.5326, 0.2705, 0.5442], ["O", 0.6538, 0.2488, 0.3425], ["O", 0.596, 0.8304, 0.5807], ["O", 0.6297, 0.0707, 0.1722], ["O", 0.5983, 0.6423, 0.841], ["O", 0.3931, 0.1967, 0.3729], ["O", 0.2298, 0.3529, 0.8468], ["O", 0.1622, 0.7145, 0.4443], ["Ho", 0.2544, 0.553, 0.1895], ["O", 0.5378, 0.8961, 0.0154], ["O", 0.0184, 0.4216, 0.9067], ["O", 0.0081, 0.7685, 0.6362], ["O", 0.031, 0.15, 0.527], ["O", 0.7112, 0.8261, 0.8145], ["O", 0.8468, 0.9455, 0.0415], ["O", 0.2312, 0.1947, 0.0682], ["Nb", 0.7733, 0.5909, 0.4715], ["Nb", 0.5635, 0.8093, 0.8666], ["Ho", 0.6705, 0.2872, 0.8966], ["O", 0.3693, 0.0504, 0.1498], ["O", 0.8366, 0.1687, 0.2275], ["O", 0.2531, 0.1067, 0.5454], ["Nb", 0.3968, 0.211, 0.5412], ["O", 0.4729, 0.0491, 0.5871], ["Nb", 0.5919, 0.3256, 0.2153], ["Nb", 0.1964, 0.019, 0.0651], ["O", 0.5327, 0.4132, 0.9432], ["O", 0.6495, 0.6539, 0.411], ["O", 0.8345, 0.8932, 0.5936], ["O", 0.2862, 0.8949, 0.0133], ["O", 0.8352, 0.5866, 0.3053], ["O", 0.9356, 0.7638, 0.204], ["O", 0.5296, 0.1257, 0.9331], ["Nb", 0.0748, 0.6482, 0.5651], ["Ho", 0.7078, 0.2875, 0.5817], ["O", 0.7371, 0.442, 0.4944], ["O", 0.1761, 0.568, 0.6673], ["O", 0.3656, 0.821, 0.5329], ["Ho", 0.5598, 0.6661, 0.2518], ["O", 0.1865, 0.1605, 0.3064], ["O", 0.4742, 0.238, 0.1475], ["O", 0.9222, 0.0755, 0.6961], ["O", 0.3052, 0.3752, 0.2394], ["Nb", 0.2475, 0.4284, 0.7021], ["O", 0.926, 0.8787, 0.8228], ["O", 0.5949, 0.0103, 0.3979], ["O", 0.8666, 0.3082, 0.6787], ["O", 0.4159, 0.7341, 0.882], ["O", 0.1123, 0.0199, 0.9391], ["O", 0.7775, 0.6718, 0.612], ["Nb", 0.8664, 0.257, 0.1031], ["O", 0.9037, 0.6336, 0.7869], ["Nb", 0.157, 0.0624, 0.4328], ["O", 0.913, 0.4125, 0.1519], ["Nb", 0.8505, 0.783, 0.7274], ["O", 0.5612, 0.4736, 0.245], ["O", 0.2235, 0.6351, 0.0131], ["O", 0.5019, 0.9289, 0.7837], ["O", 0.1081, 0.3542, 0.649], ["O", 0.0166, 0.9535, 0.4339], ["Nb", 0.5096, 0.0498, 0.0774], ["Nb", 0.7089, 0.0857, 0.3288], ["Nb", 0.9042, 0.0218, 0.5399], ["Nb", 0.0023, 0.2411, 0.6776], ["O", 0.6476, 0.1633, 0.7347], ["Ho", 0.9407, 0.0514, 0.8981], ["O", 0.4226, 0.6524, 0.1208], ["O", 0.7976, 0.9504, 0.2977], ["O", 0.6298, 0.3974, 0.7326], ["O", 0.7008, 0.3193, 0.0999], ["O", 0.0109, 0.2145, 0.0553], ["Nb", 0.5018, 0.9, 0.4997], ["O", 0.0813, 0.5981, 0.2441], ["Nb", 0.3188, 0.2235, 0.2265], ["O", 0.8145, 0.1877, 0.959]]}, "run_times": ["r²SCAN and HSE06 on the channel's crystal in our DFT code (4 atoms): 11 s on 16 vCPUs (Intel Xeon).", "melt and quench of the insulator on the channel with PET-MAD, 10 runs (276 atoms): 977 to 2,527 s each on 16 vCPUs (AMD EPYC).", "r²SCAN relaxation of the stack in our DFT code, 10 runs (366 atoms): 427 to 1,225 s each on 16 vCPUs (AMD EPYC, Intel Xeon).", "melt, quench and vibrations of the glass with PET-MAD, on its energy's gradient, 6 runs (99 atoms): 2,725 to 3,646 s each on 4 vCPUs (AMD EPYC).", "r²SCAN relaxation of the glass in our DFT code, 6 runs (99 atoms): 156 to 607 s each on 16 vCPUs (AMD EPYC, Intel Xeon).", "levels of the glass in our DFT code, once with HSE06 and twice with dielectric-dependent PBE0, 6 runs (99 atoms): 258 to 569 s each on 16 vCPUs (AMD EPYC, Intel Xeon)."]}